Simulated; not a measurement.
{"formula": "MgMnSnF6", "space_group": "P312", "property": "orbital make-up of the electronic states", "method": {"name": "r²SCAN+U (U = 1.7 eV on Mn), with Löwdin's projections of the states", "program": "our DFT code", "known_error": "In our tests on eleven compounds of Cr to Ni, VASP's U, which acts on other orbitals than our DFT code's, gave the d states 1 to 9 points more of the valence edge, in one made the lowest empty state another band's, and moved the d states' centre up by up to 0.4 eV and the anion's p down by up to 0.6 in the five where those were compared, while another choice of orbitals often changes a share by 10 to 60% of itself."}, "notes": ["Our DFT code projects the states on free atoms' orbitals, made orthogonal by Löwdin's method, and our own script averages over energy, so counts and shares are approximate.", "A shell's centre is the mean energy of the middle 80% of its filled states, over all its element's atoms, and its marks are the means around their 10% and 90% points. Its count includes its share of the bonds, so a formally empty shell has one too.", "What a shell has below the lowest energy that is counted, as in the 2s bands of N, O and F, is left out, so its count can be short.", "Energies are from the valence-band top, and states are counted down to −12 eV, or −17 for Sn 5s. A shell may have gaps between its marks, so its centre is a mean and needn't be a level. Weight in a distant band can pull a mark far out, and the centre too.", "The U lowers the filled states of the shell that it acts on and raises the empty ones, so these figures depend on its size.", "The shares of the highest filled and the lowest empty state are means over any states that are degenerate with them. Those within 0.3 eV can differ, since a flatter band nearby can outweigh that state.", "The rest of the states lies in shells that aren't named, such as most elements' outer s, or in no orbital, as between the atoms. Most metals' empty p shells aren't projected on, so their neighbours' counts and shares take in part of that weight.", "These states are calculated without spin–orbit coupling, which would split Sn 5p.", "The remaining notes are on the crystal's structure and ground state.", "In our tests on five chlorides and bromides, the gap in r²SCAN with a U was up to 1.5 eV too narrow. We have tested no fluoride, whose gap may be several eV too narrow.", "r²SCAN+U can choose the wrong magnetic order, or give one to a crystal that really has none."], "caution": "The crystal's structure or ground state is in some doubt; see the notes after the results.", "structure": {"cell": {"a": 5.43, "c": 5.032}, "sites": [["Mg", "1a", 0, 0, 0], ["Mn", "1c", "1/3", "2/3", 0], ["Sn", "1f", "2/3", "1/3", 0.5], ["F", "6l", 0.0189, 0.3161, 0.7831]], "relaxed_in": "r²SCAN+U (U = 1.7 eV on Mn)", "starting_structure": "a calculated one from the Alexandria database"}, "values": {"filled_shells": {"Mn 3d": {"electrons_per_atom": 5.1, "centre_eV": -2.09, "lower_mark_eV": -5.4, "upper_mark_eV": -0.5}, "Sn 5s": {"electrons_per_atom": 1.9, "centre_eV": -3.76, "lower_mark_eV": -7.4, "upper_mark_eV": -0.8}, "Sn 5p": {"electrons_per_atom": 0.6, "centre_eV": -5.34, "lower_mark_eV": -6.2, "upper_mark_eV": -3.8}, "F 2p": {"electrons_per_atom": 5.7, "centre_eV": -4.67, "lower_mark_eV": -6.0, "upper_mark_eV": -3.3}}, "shares_within_0.3_eV_of_the_valence_band_top_percent": {"Mn 3d": 46, "F 2p": 36, "Sn 5s": 17, "the rest": 1}, "shares_within_0.3_eV_of_the_conduction_band_bottom_percent": {"Sn 5p": 63, "F 2p": 8, "the rest": 29}, "shares_of_the_highest_filled_state_percent": {"F 2p": 39, "Mn 3d": 38, "Sn 5s": 22, "the rest": 1}, "shares_of_the_lowest_empty_state_percent": {"Sn 5p": 62, "F 2p": 7, "the rest": 31}, "other_spins_edge_below_the_valence_band_top_eV": 0.75, "other_spins_edge_above_the_conduction_band_bottom_eV": 0.23, "top_and_bottom_have_opposite_spins": false}, "ground_state": {"method": "r²SCAN+U", "program": "our DFT code", "energy_above_hull_meV_per_atom": 69, "magnetic_order": "ferromagnetic", "kind_of_order_is_decided_in_this_method": false}, "notes_on_the_results": {"notes": ["The remaining notes are on the crystal's structure and ground state.", "The magnetic order is undecided, since the lowest states are too close to rank with confidence.", "The gap depends on the order: in r²SCAN+U and on the same k-points, another state, with opposed spins and no net moment, has a gap that is 0.28 eV wider."]}, "run_times": {"this_property": ["Our DFT code, r²SCAN+U single point with density of states (9 atoms, 180 k-points, 1,584-point k-mesh for the density of states, spin-polarised): 29 s on 16 vCPUs (AMD EPYC)."]}}